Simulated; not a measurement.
{"formula": "Ba2Y2CuPtO8", "space_group": "Pnma", "property": "magnetic ground state among collinear orders", "method": {"name": "r²SCAN", "program": "dft", "known_error": "On insulators without a U in our tests, it told rightly whether a magnet has a net moment or is an antiferromagnet in 124 of 135, missed measured ordered moments by 0.4 μB on average, and gave an order to 9 of 22 that really have none. Its competing phases and elements may have used one too. Put on one zero, their energies agreed within 0.13 meV per atom in nine of ten, but about one magnetic run in fifty ended in another state."}, "notes": ["The moments are spins alone, and a site's is that within a sphere whose radius is about 0.4 of its atom's shortest bond.", "A label such as O3 counts that element's sites, in the structure's order.", "The values with spin–orbit coupling rest on a further run, with no atom moved and the spins started along c. All the others leave it out."], "caution": "Some of these results are doubtful; see the notes after them.", "values": {"magnetic_order": "antiferromagnetic", "kind_of_order_is_decided_in_this_method": false, "net_moment_μB_per_formula_unit": 0.0, "site_moments_μB": {"Cu": [0.63, -0.63], "O3": [0.1, -0.1], "O4": [0.03, -0.03]}, "with_spin_orbit": {"sizes_of_spin_moments_μB": {"Cu": 0.63}}, "without_it_on_the_same_k_points": {"sizes_of_spin_moments_μB": {"Cu": 0.63}}, "list_of_orders": [{"order": "the ground state's order (spins opposed in none of the Cu–Cu pairs at 5.69 Å, all at 6.29 Å and half at 6.61 Å)", "energy_meV_per_magnetic_atom": -0.9}, {"order": "spins opposed in half of the Cu–Cu pairs at 5.69 Å, all at 6.29 Å and none at 6.61 Å", "energy_meV_per_magnetic_atom": -0.3}, {"order": "spins opposed in half of the Cu–Cu pairs at 5.69 Å, all at 6.29 Å and half at 6.61 Å", "energy_meV_per_magnetic_atom": -0.3}, {"order": "spins opposed in half of the Cu–Cu pairs at 5.69 Å, all at 6.29 Å and all at 6.61 Å", "energy_meV_per_magnetic_atom": -0.2}, {"order": "parallel spins", "energy_meV_per_magnetic_atom": 0}]}, "structure": {"cell": {"a": 13.211, "b": 5.681, "c": 10.332}, "sites": [["Ba", "4c", 0.0767, 0.25, 0.0902], ["Ba", "4c", 0.293, 0.25, 0.8118], ["Y", "4c", 0.0834, 0.25, 0.4847], ["Y", "4c", 0.3576, 0.25, 0.187], ["Cu", "4c", 0.0397, 0.25, 0.7668], ["Pt", "4c", 0.3066, 0.25, 0.4663], ["O", "4c", 0.2045, 0.25, 0.3138], ["O", "4c", 0.4118, 0.25, 0.6077], ["O", "8d", 0.0074, 0.0083, 0.6371], ["O", "8d", 0.1134, 0.5061, 0.8617], ["O", "8d", 0.2182, 0.0098, 0.5556]], "relaxed_in": "r²SCAN", "starting_structure": "a measured one from the Crystallography Open Database"}, "ground_state": {"method": "r²SCAN", "program": "dft", "energy_above_hull_meV_per_atom": 0}, "notes_on_the_results": {"notes": ["By their coarse meshes of k-points, the list's energies can be several meV off.", "The lowest orders that were compared lie within 1 meV per magnetic atom of each other, so in this method the crystal would order only below about 10 K, if at all, unless other pairs of spins couple more strongly.", "The magnetic order is undecided, since the lowest states are too close to rank with confidence. One of them has a net moment of 0.5 μB per formula unit, and the values are for another. Spins are parallel out to 5.69 Å, and opposed in all of the Cu–Cu pairs at 6.29 Å and in half at 6.61 Å.", "This is the lowest state found from 13 collinear starts. The list's distances and energies, per Cu, are from rougher runs with fewer k-points, on the structure relaxed from parallel spins. With the full k-points, and relaxed only where that promised a gain, this state lies 0.9 meV per Cu below parallel spins. Relaxing this order promised next to no gain, so its structure is the one to which the parallel start relaxed. In the rougher runs, an opposed order at −0.3 meV per Cu has a gap in r²SCAN that is 0.10 eV wider than parallel spins'. The list leaves out further states, from −0.1 up.", "Without a U, the gap in r²SCAN of a compound with moments on an open d shell can be several times too narrow."]}}